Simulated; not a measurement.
{"property": "hyperfine couplings of a paramagnetic defect, as ESR and ENDOR would see them", "host": "polar orthorhombic HfO₂", "formula": "HfO2", "defect": "La on a site of Hf next to a vacancy of O", "symbol": "La_Hf–v_O", "charge": 2, "spin_S": "1/2", "method": "HSE06 in the plane-wave PAW program VASP 6.6.1 (a patched build), in a supercell at a fixed spin. The starting structure and the spin came from an earlier search over sites, shapes and spins, in r²SCAN and HSE06 in our DFT code.", "no_result": "Its calculation didn't finish. So it has no couplings here, which says nothing of the real defect's.", "run_times": ["an HSE06 relaxation and hyperfine couplings in VASP, with no result as it passed its time limit: 60,004 s on 16 vCPUs (AMD EPYC)."]}